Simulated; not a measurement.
{"formula": "Mg6NiAg5", "space_group": "Immm", "property": "optical response and colour of a metal", "method": {"name": "r²SCAN", "program": "dft", "known_error": "In our tests on 21 metals, its reflectance near 633 nm missed the measured one by 4 percentage points in the median, but by 19 to 28 in copper, TiN and AuAl₂, and in an earlier test by 38 in VN."}, "notes": ["The spectrum is that of independent particles, without local fields or spin–orbit coupling. The free electrons' damping isn't calculated, but taken as 0.1 eV. The transitions between bands are smeared by 0.1 eV, and their lifetimes, which would smooth peaks and dips, are left out.", "A reflectance is a flat surface's at normal incidence, and the colour is that of its mirror reflection in daylight. They and ε are means over polarisations. The film is free-standing and has that mean ε, and the sunlight is AM1.5G. The sphere is far smaller than the wavelength, and a value for a range is a mean over photon energy. The dip is the lowest clear local minimum from 390 to 750 nm, and its place is only rough.", "r²SCAN puts the filled d bands of Ag too high, so any transitions from them begin too low, in a true metal by some tenths of an eV.", "The lowest plasmon is taken as the first energy at which ε₁ rises through zero with an ε₂ under 2, or under 5 if that zero is sharp. The strongest peak of energy loss can lie far higher. Over 8 eV ε₁ often grazes zero, so the plasmon can be many eV wide, and another zero could have counted. Its energy hasn't been tested against measurement."], "values": {"unscreened_plasma_energy_of_free_electrons_eV": 7.13, "least_unscreened_plasma_energy_over_polarisations_eV": 6.91, "polarisation_of_plasmon_and_onset": "none, as they are those of the mean ε", "lowest_plasmon_eV": 8.82, "interband_onset_eV": null, "reflectance_percent": {"450 nm": 79, "550 nm": 74, "633 nm": 68, "650 nm": 68}, "permittivity_at_633_nm": {"ε1": -12, "ε2": 18}, "dip_in_reflectance": {"wavelength_nm": 620, "reflectance_percent": 67}, "interband_ε2": {"0.5 eV": 49, "0.75 eV": 27, "1 eV": 13, "1.25 eV": 11, "1.5 eV": 14, "2 eV": 17, "3 eV": 4.6, "5 eV": 2.8}, "plasmonic_quality_−ε1/ε2_at_633_nm": 0.68, "colour_CIELAB": {"L*": 88, "a*": -3, "b*": -5, "C*": 6}, "sunlight_absorbed_by_an_opaque_piece_percent": 20, "daylight_through_a_10_nm_film_percent": 21, "width_of_hyperbolic_range_eV": 0.0, "absorption_of_a_small_sphere_in_water_um2_per_um3": {"400 to 700 nm": 13, "700 to 1350 nm": 3.5}, "mean_interband_ε2_from_800_to_2500_nm": 20}, "structure": {"cell": {"a": 4.602, "b": 6.545, "c": 13.801}, "sites": [["Mg", "4g", 0, 0.2338, 0], ["Mg", "8l", 0, 0.2587, 0.3405], ["Ni", "2b", 0, 0.5, 0.5], ["Ag", "2c", 0.5, 0.5, 0], ["Ag", "4i", 0, 0, 0.1718], ["Ag", "4j", 0.5, 0, 0.3325]], "relaxed_in": "r²SCAN", "starting_structure": "a calculated one from the Alexandria database"}, "ground_state": {"method": "r²SCAN", "program": "dft", "energy_above_hull_meV_per_atom": 28, "magnetic_order": "none"}, "notes_on_the_results": {"notes": ["The free electrons' plasma energy is 7.13 eV (7.3 along a, 7.2 along b and 6.9 along c). With the transitions between bands, the lowest plasmon lies at 8.82 eV, where the mean ε₁ rises through zero and ε₂, with the free electrons' part, is 1.3.", "Up to 8 eV, the mean ε₂ of the transitions between bands has local peaks of 19 at 2.1 eV and 3.8 at 4.3 eV. It is already over 1 at 0.3 eV, the lowest energy that is looked at, so no onset is given. A clear window, in which it stays under 1 just above the plasmon, is looked for only where the plasmon lies under 5 eV.", "Between 0.5 and 5 eV, a small sphere of it in water absorbs with its most prominent peak at 3.88 eV, where its cross-section for each volume is 140 μm² per μm³ and ε is −3.7 + 2.9i for the polarisation that absorbs most. The sphere's plasmon needs ε₁ near −3.5 and a small ε₂."]}, "run_times": {"this_property": ["r²SCAN single point with independent-particle optics (12 atoms, 320 k-points, 160-point k-mesh for the optics, 156 bands, k·p interpolation between the k-points): 2.5 min on 4 vCPUs (AMD EPYC)."]}}